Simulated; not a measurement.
{"formula": "Mg6Sn2Ge", "space_group": "Immm", "property": "surface energy and band edges", "of": {"face": "(0 1 3)", "termination": "Mg, with 2 Mg at 0.14 Å beneath it as cut"}, "method": {"name": "r²SCAN on a slab, with HSE06 for the band edges that are marked so", "program": "dft", "known_error": "In our tests on ten faces, ionisation energies were on average 0.4 eV off in HSE06 and 0.8 in r²SCAN, and up to 1.1 and 1.7 too low (MgO), and seven faces' affinities 0.3 and 0.4 eV off on average, and up to 0.9 and 1.2; the surface energy is untested."}, "notes": ["The slab is bare and stoichiometric. A learned potential (PET-OMat) chose its cut and starting positions, from which r²SCAN relaxed it, with its middle held. A reconstruction may have been missed.", "The remaining notes are on the crystal's structure and ground state.", "With spin–orbit coupling a gap in r²SCAN is usually too narrow, so it needn't be nearer the real one than the gap without."], "caution": "The crystal's structure or ground state is in some doubt; see the notes after the results.", "values": {"surface_energy_J_per_m2": 0.55, "ionisation_energy_eV": 3.21, "electron_affinity_eV": 2.88, "ionisation_energy_hse06_eV": 3.29, "electron_affinity_hse06_eV": 2.9, "gap_at_face_eV": 0.32, "tensile_surface_stress_averaged_over_directions_N_per_m": 0.4, "outer_atoms_move_out_from_slab_middle_A": {"Mg": -0.26}}, "structure": {"cell": {"a": 4.691, "b": 6.639, "c": 14.049}, "sites": [["Mg", "4g", 0, 0.2618, 0], ["Mg", "8l", 0, 0.2435, 0.3393], ["Sn", "4i", 0, 0, 0.1662], ["Ge", "2c", 0.5, 0.5, 0]], "relaxed_in": "r²SCAN", "starting_structure": "a calculated one from the Alexandria database", "slab": {"atoms": 45, "thickness_A": 19.1, "surface_cell": {"a": 4.69, "b": 12.41, "gamma": 79.1}}}, "ground_state": {"method": "r²SCAN", "program": "dft", "energy_above_hull_meV_per_atom": 9, "magnetic_order": "none"}, "notes_on_the_results": {"notes": ["The cut breaks 7.0 Mg–Sn (2.91 to 2.92 Å) and 3.5 Mg–Ge (2.78 Å) bonds per nm², besides 15.7 Mg–Mg (3.23 to 3.48 Å) contacts, for the two new faces together.", "The values leave out spin–orbit coupling, which takes the crystal's gap from 0.32 to 0.22 eV, and can move both band edges.", "The remaining notes are on the crystal's structure and ground state.", "In r²SCAN, a gap as narrow as this crystal's is often half the real one, or less."]}, "run_times": {"this_property": ["The learned potential PET-OMat, first guess at the structure, which DFT may not use (9 atoms): 8 s on 4 vCPUs (Intel Xeon).", "The learned potential PET-OMat, screening and relaxations of candidate slabs, 3 runs (at most 128 atoms): from 34 s (1 face) to 3.5 min (14 faces) on 16 vCPUs, summing to 5.0 min.", "r²SCAN relaxation in a fixed cell, 8 runs (cell with vacuum): from 18 s (18 atoms, 20 k-points, 4 steps) to 86 s (54 atoms, 10 k-points, 5 steps) on 16 vCPUs (Intel Xeon), summing to 4.9 min.", "r²SCAN single point, 8 runs: from 18 s (27 atoms, 16 k-points, cell with vacuum) to 69 s (54 atoms, 18 k-points, cell with vacuum) on 16 vCPUs (Intel Xeon), summing to 4.2 min.", "r²SCAN single point, 8 runs: from 16 s (9 atoms, 144 k-points) to 80 s (36 atoms, 8 k-points, cell with vacuum) on 4 vCPUs (Intel Xeon), summing to 4.5 min.", "r²SCAN single point with band energies, 4 runs (cell with vacuum): from 38 s (45 atoms, 16 k-points, bands at 13 k-points) to 1.9 min (54 atoms, 18 k-points, bands at 18 k-points) on 16 vCPUs (Intel Xeon), summing to 5.1 min.", "r²SCAN single point with band energies (9 atoms, 72 k-points, bands at 1 k-point): 8 s on 4 vCPUs (Intel Xeon).", "HSE06 single point with band energies (9 atoms, 72 k-points, bands at 2 k-points): 23 s on 16 vCPUs (AMD EPYC).", "HSE06 single point, 4 runs (cell with vacuum): from 40 s (18 atoms, 12 k-points) to 3.8 min (36 atoms, 8 k-points) on 16 vCPUs (Intel Xeon), summing to 7.8 min.", "Together these used 7.6 vCPU-hours.", "These runs were for 4 cuts of its faces together."]}}